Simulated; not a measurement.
{"formula": "Lu2Se3", "space_group": "Fddd", "property": "relaxed structure and formation energy", "method": {"name": "r²SCAN+rVV10", "program": "dft"}, "notes": ["A learned potential took the relaxation's first steps, and DFT finished it. No distortion of lower symmetry was looked for, except any that an order of spins or orbitals brings, so the crystal may be unstable against one.", "The hull is built from a list of measured and predicted phases of these elements, in the same method. Most of those were relaxed by a learned potential and then loosely by DFT, which in a few left the potential's cell as it was.", "A label such as Lu1 counts that element's sites, in the structure's order.", "The formation energy is relative to hcp Lu (ferromagnetic in r²SCAN+rVV10, unlike the real metal; the moments lower that metal by about 25 meV per Lu atom) and trigonal Se.", "The gap in r²SCAN+rVV10 is typically 20 to 30% too narrow, by our tests."], "values": {"formation_energy_eV_per_atom": -2.095, "energy_above_hull_meV_per_atom": 0, "cohesive_energy_eV_per_atom": 5.55, "band_gap_eV": 1.51, "gap_is_direct": false, "least_direct_gap_eV": 1.53, "density_g_per_cm3": 7.35, "volume_Å3_per_atom": 26.51, "magnetic_order": "none", "dimensions_of_bonding": 3, "is_polar": false, "nearest_neighbours_Å": {"Lu–Se": 2.78}, "neighbours": {"Lu1": "6 Se (2 at 2.78, 2 at 2.79 and 2 at 2.80 Å) [LuSe₆ octahedron]", "Lu2": "6 Se (2 at 2.78, 2 at 2.79 and 2 at 2.80 Å) [LuSe₆ octahedron]", "Se1": "4 Lu (2 at 2.79 and 2 at 2.80 Å)", "Se2": "4 Lu (2 at 2.78, 1 at 2.79 and 1 at 2.80 Å)"}, "shortest_distances_of_other_pairs_Å": {"Lu–Lu": 3.95}, "lowest_mixture_of_other_formulas": [{"formula": "Lu5Se7", "space_group": "C2/m", "share_of_atoms": 0.8, "formation_energy_eV_per_atom": -2.037, "structure_is_from": "Alexandria"}, {"formula": "LuSe2", "space_group": "P2_1/c", "share_of_atoms": 0.2, "formation_energy_eV_per_atom": -1.685, "structure_is_by_analogy": true}], "energy_above_that_mixture_meV_per_atom": -129}, "structure": {"origin_choice": 2, "cell": {"a": 7.962, "b": 11.194, "c": 23.798}, "sites": [["Lu", "16g", 0.125, 0.125, 0.0413], ["Lu", "16g", 0.125, 0.125, 0.3771], ["Se", "16e", 0.3709, 0.125, 0.125], ["Se", "32h", 0.1198, 0.3734, 0.2068]], "relaxed_in": "r²SCAN+rVV10", "before_relaxation": {"source": "a calculated one from the Materials Project", "space_group": "Fddd", "origin_choice": 2, "cell": {"a": 8.005, "b": 11.236, "c": 23.874}, "sites": [["Lu", "16g", 0.125, 0.125, 0.0411], ["Lu", "16g", 0.125, 0.125, 0.3774], ["Se", "16e", 0.3688, 0.125, 0.125], ["Se", "32h", 0.1181, 0.3723, 0.2062]]}}, "notes_on_the_results": {"notes": ["Through its 6 Se, Lu1 shares edges with 8 Lu, and corners with 2 Lu (Lu–Se–Lu 177°). Through its 6 Se, Lu2 shares edges with 7 Lu, and corners with 4 Lu (Lu–Se–Lu 177 to 179°).", "Learned potentials relaxed some other structures of this formula and put them higher, and DFT didn't calculate them, so one may still be lower. The nearest are in space groups R-3c and P6_3cm, and are estimated to lie about 35 and 65 meV per atom higher.", "The relaxed crystal is itself among the listed phases, one from the Materials Project, and the Materials Project or the COD lists a sample in its space group.", "No moments survive from a start with parallel spins.", "The band gap is indirect, from Γ to the zone-boundary point k = (0, 1, 0). The least direct gap lies at Γ. Here k is in the reciprocal axes of the conventional cell."], "on_the_method": {"known_error": "On compounds with a large volume per atom in our tests, it missed measured formation enthalpies by 0.06 eV per atom and volumes by 1.7% on average. Its competing phases and elements may have used any of our builds. Put on one zero, their energies agreed within 0.13 meV per atom in nine of ten, but about one magnetic run in fifty ended in another state."}}, "run_times": {"relaxation_and_ground_state": ["r²SCAN+rVV10 single point, 2 runs (20 atoms): 13 s (25 k-points, spin-polarised) and 19 s (96 k-points) on 16 vCPUs (AMD EPYC).", "r²SCAN+rVV10 relaxation (20 atoms, 25 k-points, 5 steps): 24 s on 16 vCPUs (AMD EPYC).", "r²SCAN+rVV10 single point with band energies, 2 runs (20 atoms, 25 k-points): 16 s (bands at 27 k-points) and 16 s (bands at 15 k-points) on 16 vCPUs (AMD EPYC).", "Together these used 23 vCPU-minutes."]}}